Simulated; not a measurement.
{"formula": "CrSb2S6", "space_group": "C2/m", "property": "lattice thermal conductivity", "of": {"temperature_K": 300}, "method": {"name": "the phonons' Boltzmann equation with three-phonon, four-phonon and isotope scattering but none by electrons or spins, and wave-like tunnelling between branches, on forces from r²SCAN+rVV10", "program": "The DFT code, phono3py 4.13 and FourPhonon 1.3, with our own scripts for the force constants", "known_error": "In our test on six metals, against the lattice's part in published calculations that have the electrons' scattering, three came within 15% and three were about 2 to 4 times too high, and four carbides and nitrides that we checked for their high values were 4 to 9 times too high."}, "notes": ["The crystal is taken as perfectly ordered, and any mixing of its elements on one kind of site, as in a solid solution, would usually lower the conductivity, and greatly if their masses differ widely.", "The conductivity is a mean over directions, for the perfect lattice as it is at 0 K, whether or not that survives to this temperature.", "The force constants were fitted to the forces in 78 randomly displaced supercells, without the long-range forces of Born charges, which need a gap.", "Across weak bonds the value is the least sure: in three layered crystals, other random supercells moved it by 11 to 24%, and the ratio of the best direction to the worst by up to 37%.", "The forces are those of the antiferromagnetic state that was calculated, at 0 K. Heat that the spins carry is left out, and so is their scattering of phonons. That scattering would lower the lattice's part, above all where the spins are disordered.", "The strongest bonds set the cubic forces' share, which says little of a loosely held atom.", "The carriers' medians are weighted by the heat that each mode carries, and that of the free path needn't be the product of the other two. These medians follow whichever modes still carry the heat, so more scattering can raise them.", "The carriers' speed along a direction is only its part that way, and the figures that name no direction are of the mean.", "Branches are counted from the lowest at each wavevector.", "The phonons' mesh has 918 wavevectors, and a listed mode's share of the heat is that of all its equivalent wavevectors together. The modes nearest Γ also stand for the longer waves that the mesh misses, so their shares, and those of the lowest frequencies, depend on the mesh.", "Tunnelling between branches is in the conductivity, and is left out of the shares of the heat and of the medians.", "The grains' walls are taken to scatter every phonon. The values by axis within one grain include tunnelling.", "An element's sites are numbered in the order in which the structure lists them.", "The heat capacity and the diffusivity too are the vibrations' alone.", "The supercells' electrons are smeared by 0.2 eV, which weakens any anomaly that comes from the Fermi surface.", "Wavevectors q are in the reciprocal axes of the conventional cell.", "The values leave out spin–orbit coupling.", "The remaining notes are on the crystal's structure and ground state.", "Without a U, r²SCAN+rVV10 can turn an insulating sulfide or selenide with moments into a metal, as r²SCAN did GaV₄S₈ in our tests, though most such metals had no gap in HSE06 either.", "r²SCAN+rVV10 can give a metal moments that are too large, or that the real one lacks, and can choose the wrong order."], "caution": "Some of these results are doubtful; see the notes after them.", "structure": {"cell": {"a": 15.557, "b": 3.601, "c": 7.197, "beta": 103.2}, "sites": [["Cr", "2a", 0, 0, 0], ["Sb", "4i", 0.3394, 0, 0.6729], ["S", "4i", 0.1587, 0, 0.074], ["S", "4i", 0.1653, 0, 0.5889], ["S", "4i", 0.5033, 0, 0.7743]], "relaxed_in": "r²SCAN+rVV10", "starting_structure": "a calculated one from the Alexandria database"}, "values": {"conductivity_W_per_m_K": 7.1, "conductivity_by_axis_W_per_m_K": {"a": 5.0, "b": 11, "c": 4.0}, "principal_conductivities_W_per_m_K": [2.0, 8.4, 11], "isotopically_pure_conductivity_W_per_m_K": 7.1, "conductivity_in_100_nm_grains_W_per_m_K": 4.1, "conductivity_by_axis_within_one_100_nm_grain_W_per_m_K": {"a": 2.5, "b": 7.0, "c": 2.1}, "frequency_below_which_heat_is_carried_in_100_nm_grains_cm-1": {"50%": 65, "90%": 135}, "percent_of_heat_by_the_lowest_three_branches_in_100_nm_grains": 53, "lattice_thermal_diffusivity_mm2_per_s": 4.1, "isochoric_heat_capacity_MJ_per_m3_K": 1.73, "heat_carriers": {"median_free_path_nm": 54, "median_speed_km_per_s": 2.7, "median_lifetime_ps": 17, "percent_of_heat_capacity_that_carries_half_the_heat": 1.2}, "heat_carriers_along_the_best_direction": {"median_speed_km_per_s": 2.2, "median_lifetime_ps": 11, "percent_of_heat_capacity_that_carries_half_the_heat": 1.3}, "heat_carriers_along_the_worst_direction": {"median_speed_km_per_s": 1.6, "median_lifetime_ps": 71, "percent_of_heat_capacity_that_carries_half_the_heat": 0.12}, "frequency_below_which_heat_is_carried_cm-1": {"50%": 47, "90%": 119}, "percent_of_heat_by_frequency_cm-1": {"0 to 20": 10, "20 to 40": 34, "40 to 60": 17, "60 to 80": 11, "80 to 100": 11, "100 to 120": 6, "120 to 140": 4, "140 to 160": 1, "over 160": 4}, "percent_of_heat_by_branch": {"1": 22, "2": 20, "3": 25, "4": 13, "5": 9, "6": 3, "7 to 27": 9}, "modes_that_carry_the_most_heat": [{"branch": 3, "at": "q = (0, 0, 1/9)", "equivalent_wavevectors": 2, "frequency_cm-1": 24, "speed_km_per_s": 5.5, "lifetime_ps": 90, "percent_of_heat": 2.9}, {"branch": 3, "at": "q = (0, 1/17, 0)", "equivalent_wavevectors": 2, "frequency_cm-1": 30, "speed_km_per_s": 5.4, "lifetime_ps": 70, "percent_of_heat": 2.3}, {"branch": 3, "at": "q = (1/3, 1/17, −1/9)", "equivalent_wavevectors": 4, "frequency_cm-1": 36, "speed_km_per_s": 5.0, "lifetime_ps": 40, "percent_of_heat": 2.2}, {"branch": 3, "at": "q = (1/3, 0, 0)", "equivalent_wavevectors": 2, "frequency_cm-1": 34, "speed_km_per_s": 5.4, "lifetime_ps": 42, "percent_of_heat": 1.8}, {"branch": 3, "at": "q = (0, 1/17, 1/9)", "equivalent_wavevectors": 4, "frequency_cm-1": 38, "speed_km_per_s": 5.4, "lifetime_ps": 30, "percent_of_heat": 1.8}, {"branch": 2, "at": "q = (1/3, 0, −1/9)", "equivalent_wavevectors": 2, "frequency_cm-1": 15, "speed_km_per_s": 3.0, "lifetime_ps": 120, "percent_of_heat": 1.5}, {"branch": 3, "at": "q = (1/3, 1/17, 0)", "equivalent_wavevectors": 4, "frequency_cm-1": 47, "speed_km_per_s": 5.4, "lifetime_ps": 20, "percent_of_heat": 1.3}, {"branch": 2, "at": "q = (0, 0, 1/9)", "equivalent_wavevectors": 2, "frequency_cm-1": 14, "speed_km_per_s": 3.1, "lifetime_ps": 120, "percent_of_heat": 1.2}], "heat_capacity_weighted_anharmonic_linewidth_percent_of_frequency": 1.6, "cubic_forces_at_classical_thermal_displacements_percent_of_harmonic": 17, "four_phonon_percent_of_heat_carrying_phonons_scattering": 5, "tunnelling_percent_of_conductivity": 2}, "ground_state": {"method": "r²SCAN+rVV10", "program": "dft", "energy_above_hull_meV_per_atom": 57, "magnetic_order": "antiferromagnetic", "kind_of_order_is_decided_in_this_method": false}, "notes_on_the_results": {"notes": ["Its phonons live so long that scattering by electrons, which is left out, may well dominate. So the conductivity may be several times too high, and fall too fast with temperature.", "The direction of the lowest principal value lies 34° from c.", "In r²SCAN+rVV10 the crystal has no gap, or one of under 0.1 eV. Heat that electrons carry, which is most of a good metal's, is left out, and so is their scattering of phonons. In our test, InAs, InSb and black phosphorus, whose calculated gaps are under 0.1 eV, came within 13% of their measured conductivities. Cu, TiC and θ-TaN came within 15% of the lattice's part in published calculations that have that scattering, but W was 4 times as high. Al was about 2 to 3.5 times as high as published even without it. TiN, HfN, TaC and NbC, which were checked for their high values, were 4 to 9 times as high as published lattice parts.", "The conductivity would be 6% higher without four-phonon scattering, and 4% lower in the relaxation-time approximation.", "Our own correction for the longest sound waves, which phono3py's mesh samples poorly, gives 12% of the conductivity.", "By the fitted force constants, the lowest optical mode at Γ is 61 cm⁻¹, with 75% of its kinetic energy on Sb and 25% on S (12% on S1); and the lowest mode of the waves that double the cell, at q = (1, 0, 1/2), is 29 cm⁻¹, moving the atoms mostly along b, with 54% of its kinetic energy on Sb and 36% on S (13% on S1 and 12% on S2). Under 40 cm⁻¹ the fit can be off by tens of cm⁻¹, and can hide a weak instability. A mode can be low because its atoms are heavy, so these shares needn't show which atom is held most loosely.", "A separate calculation of its harmonic spectrum, by frozen waves, found no imaginary mode at its own wavevectors.", "The remaining notes are on the crystal's structure and ground state.", "The magnetic order is undecided, since the lowest states are too close to rank with confidence."]}, "run_times": {"this_property": ["Drawing of randomly displaced supercells: 2 s on 4 vCPUs (Intel Xeon).", "r²SCAN+rVV10 single point, 82 runs (spin-polarised): from 40 s (54 atoms, 18 k-points) to 5.0 min (90 atoms, 12 k-points) on 16 vCPUs, summing to 2.3 h.", "phono3py and FourPhonon, phonon Boltzmann transport with three-phonon scattering and randomly sampled four-phonon processes, after a fit of force constants to given forces (9 atoms, 918 three-phonon q-points): 3.9 min on 16 vCPUs (AMD EPYC).", "Together these used 37 vCPU-hours."]}}